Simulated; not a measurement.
{"material": "amorphous SiO₂/largely crystalline HfO₂ with an oxide layer of 50% Sn and 50% Te", "family": "dipole layers between amorphous silica and largely crystalline hafnia", "design": {"dopant": "Sn", "codopant": "Te", "share": 50}, "added_cations_1e14_per_cm2": {"Sn": 3.63, "Te": 3.63}, "method": "Learned potentials made this structure. NEP89 quenched the two films, and PET-MAD relaxed them, and then, with every mass set to 25 u, melted the middle of the stack at 5000 K, held it at 3200 K for 4.5 ps, cooled it to 1400 K in 9 ps and then to 100 K, and relaxed it. r²SCAN at 500 eV (PAW, Γ point, dipole correction) then relaxed it for up to 12 steps, towards 0.12 eV/Å. Atoms tagged 0 stayed where the potentials put them, and those tagged 2 moved as one body. The undoped stacks' and crystalline oxides' values were calculated beforehand in the DFT code, with the same PAW files. A threshold shift is the vacuum step of a blank, which is the same stack with a layer of HfO₂, less this stack's.", "check_against_measurements": "This method missed its check: for six elements, differences between mean shifts were 0.32 V off, where 0.25 was allowed and predicting no change gives 0.44. That supports a large change's direction, and not its size. The other quantities are unchecked. No measured shift was compared for Sn. No measured shift was compared for Te.", "limits": "There is no silicon channel, gate metal or fixed charge, and the layer was put at the interface by hand. The potentials have no explicit long-range electrostatics. PET-MAD's energies favour large dipoles more than r²SCAN's do, so it probably exaggerates differences between layers. The slab's free faces can set its gap. The melt's height is fixed by an assumed volume for each oxide, which the added thickness mostly repeats.", "note": "This is one small glass. Its step scatters from glass to glass by 0.6 to 1.2 V, depending on the layer, so only the mean of many is a prediction. A state's shares are as the DFT code divides it among the atoms, and another division would give other shares.", "zero_of_the_shifts": "The blank only adds HfO₂ to HfO₂, which should shift nothing, yet its vacuum step lies 0.26 ± 0.05 V from that of the stack with no layer, for an unknown cause. So the zero of these shifts is unsure by about that much, and those from the blank were mostly more negative than the measured ones.", "threshold_shift_of_all_cells_V": {"mean": -0.39, "standard_error": 0.078, "cells": 126, "mean_from_the_stack_with_no_layer": -0.134}, "r2SCAN": {"vacuum_step_hafnia_less_silica_eV": -1.694, "slab_gap_eV": 3.269, "highest_filled_state_shares": {"O": 0.8, "Si": 0.0, "Hf": 0.04, "Sn": 0.0, "Te": 0.15}, "lowest_empty_state_shares": {"O": 0.56, "Si": 0.01, "Hf": 0.06, "Sn": 0.27, "Te": 0.11}, "threshold_shift_V": 0.696, "largest_force_left_eV_per_angstrom": 0.106, "dopants": {"Sn": {"effective_coordination_number": 5.19, "oxygen_bond_angstrom": 2.043, "share_of_its_oxygens_on_Si": 0.06, "share_of_its_oxygens_on_Hf": 0.72}, "Te": {"effective_coordination_number": 3.38, "oxygen_bond_angstrom": 1.942, "share_of_its_oxygens_on_Si": 0.0, "share_of_its_oxygens_on_Hf": 0.79}}, "Si_O_Si_bridges": 47, "oxygens_on_one_Si": 2, "O_O_bonds": 0}, "structure_from_the_learned_potentials": {"cell_angstrom": [10.5, 10.5, 30.0], "elements": "O O Si Si Si Si O Si O O O Si O O O O O O O O Si Si Si Si O O O O O O O Si O O O O O O Si O Si O O O Si Si Si Si O O Si Si Si O O O Si O O O O O O Si Si Si O O O O O O Hf O O O Hf O Hf O O Hf Hf O Hf O O O O Hf O Hf Hf O O O O O O O O O O O O O O O O Hf O O Hf Hf O Hf O O O O Hf Hf Hf O Hf Hf Hf Hf O O O O O O Hf O O O O Hf Hf O O Hf O Sn O Te O Sn O O Te O O Te O O O O O O Te Sn O O O Sn", "tags": "010000111110011101010010010000100010011011011011111011111011000100110000112111222221222122211122112221212111111212222112121212211211222112112121111111111111111111111111", "positions_angstrom": [[1.488, 1.186, 7.068], [6.979, 2.158, 12.179], [5.208, 3.607, 6.412], [2.001, 6.512, 8.633], [0.108, 1.765, 7.763], [2.524, 10.424, 6.842], [0.344, 3.792, 11.18], [8.15, 1.011, 12.136], [3.645, 1.488, 9.967], [4.0, 0.567, 12.383], [4.25, 10.361, 16.298], [10.142, 4.735, 8.062], [2.964, 9.984, 8.361], [9.753, 8.795, 10.398], [4.757, 9.622, 10.319], [8.389, 0.314, 13.545], [0.076, 7.246, 5.269], [8.809, 8.187, 12.735], [6.92, 10.474, 6.281], [6.035, 9.274, 12.611], [5.449, 0.636, 6.615], [6.545, 5.991, 6.554], [4.157, 4.706, 11.665], [3.738, 6.014, 6.277], [5.057, 3.62, 8.029], [6.614, 3.788, 10.052], [7.717, 6.801, 5.798], [5.443, 2.107, 5.935], [2.614, 6.814, 5.444], [1.752, 9.341, 5.91], [2.321, 7.14, 10.077], [5.653, 4.68, 9.092], [9.348, 0.839, 7.253], [1.266, 7.563, 7.637], [7.277, 8.012, 10.686], [9.539, 5.99, 7.242], [3.376, 6.123, 7.862], [3.534, 8.413, 12.211], [9.538, 4.729, 10.9], [9.103, 8.836, 6.383], [4.595, 9.601, 11.937], [0.266, 1.762, 9.373], [10.342, 3.314, 7.282], [9.537, 1.694, 11.713], [6.867, 3.686, 11.648], [9.23, 7.217, 6.198], [3.206, 1.704, 11.51], [7.154, 8.079, 12.324], [4.491, 5.165, 10.132], [9.164, 4.484, 9.336], [0.334, 2.176, 10.946], [4.172, 0.146, 9.24], [2.502, 7.28, 11.692], [8.304, 4.389, 11.895], [9.866, 6.27, 11.134], [1.041, 7.796, 12.223], [10.021, 7.777, 11.656], [7.96, 9.428, 8.478], [1.613, 1.48, 11.643], [7.795, 0.048, 10.871], [6.523, 4.466, 5.986], [3.907, 4.44, 5.849], [3.986, 0.092, 6.095], [8.199, 9.223, 10.047], [1.427, 7.761, 6.02], [8.323, 10.082, 7.051], [5.606, 4.421, 12.39], [3.142, 5.853, 12.232], [5.176, 6.732, 6.087], [1.083, 5.178, 8.673], [6.45, 5.825, 8.204], [5.37, 0.556, 8.234], [9.174, 4.314, 19.224], [2.062, 8.279, 17.066], [7.51, 4.15, 22.909], [7.347, 8.661, 15.064], [9.245, 9.558, 18.597], [9.196, 0.401, 21.084], [7.511, 7.93, 24.288], [0.516, 6.684, 22.707], [4.011, 4.155, 22.919], [5.761, 5.266, 23.192], [4.009, 7.933, 24.294], [7.69, 0.302, 18.94], [5.761, 0.022, 23.201], [0.511, 4.154, 22.918], [9.26, 1.384, 24.681], [5.717, 5.46, 21.055], [2.26, 1.389, 24.688], [4.01, 2.685, 24.312], [5.761, 1.386, 24.678], [0.597, 6.783, 20.625], [7.429, 1.499, 20.607], [2.247, 5.498, 21.002], [2.261, 9.082, 24.725], [2.261, 3.834, 24.731], [0.304, 3.406, 15.571], [5.589, 2.754, 20.86], [9.257, 3.83, 24.73], [0.514, 9.408, 22.908], [4.003, 1.436, 22.725], [6.039, 8.408, 17.62], [2.259, 6.639, 24.672], [2.251, 7.996, 20.804], [7.509, 1.432, 22.723], [4.026, 5.58, 19.111], [9.219, 5.789, 20.985], [0.469, 5.48, 19.101], [9.47, 0.753, 16.173], [4.104, 1.497, 17.324], [2.273, 4.743, 17.192], [3.999, 6.684, 22.708], [9.04, 9.624, 15.044], [0.513, 7.932, 24.293], [5.763, 9.078, 24.72], [2.261, 0.028, 23.206], [7.511, 9.404, 22.902], [2.414, 0.124, 21.077], [5.822, 0.17, 21.084], [4.009, 9.409, 22.909], [3.973, 1.523, 20.457], [0.51, 2.685, 24.313], [5.73, 4.129, 19.391], [9.262, 6.634, 24.66], [2.297, 4.345, 19.198], [9.261, 5.265, 23.192], [2.26, 5.272, 23.197], [3.966, 6.958, 20.565], [0.418, 2.954, 18.651], [5.764, 3.831, 24.731], [7.18, 5.412, 15.732], [2.168, 2.835, 20.713], [5.759, 6.637, 24.659], [0.512, 1.436, 22.726], [7.511, 2.683, 24.309], [7.41, 5.502, 19.038], [3.812, 8.646, 18.987], [9.259, 9.075, 24.718], [9.588, 3.082, 20.873], [7.362, 6.753, 20.601], [9.262, 0.022, 23.201], [0.194, 8.422, 19.522], [7.509, 6.678, 22.705], [1.994, 9.542, 19.382], [5.682, 7.987, 20.671], [6.083, 9.472, 19.304], [0.431, 0.197, 18.363], [7.374, 3.568, 16.059], [9.277, 8.612, 16.929], [0.436, 1.81, 16.952], [8.784, 3.827, 17.238], [2.842, 0.779, 18.713], [0.442, 1.75, 20.595], [5.831, 3.272, 17.16], [8.0, 8.393, 19.746], [2.016, 4.19, 15.425], [7.538, 3.067, 19.392], [1.411, 6.031, 14.966], [6.572, 6.79, 13.08], [2.373, 2.118, 16.401], [4.457, 7.107, 15.554], [5.246, 0.811, 18.854], [0.592, 7.296, 16.248], [6.328, 7.039, 15.033], [3.442, 3.26, 11.866], [0.242, 8.494, 14.834], [3.952, 3.064, 18.918], [4.158, 8.498, 16.935]]}, "structure_after_r2SCAN": {"cell_angstrom": [10.5, 10.5, 30.0], "elements": "O O Si Si Si Si O Si O O O Si O O O O O O O O Si Si Si Si O O O O O O O Si O O O O O O Si O Si O O O Si Si Si Si O O Si Si Si O O O Si O O O O O O Si Si Si O O O O O O Hf O O O Hf O Hf O O Hf Hf O Hf O O O O Hf O Hf Hf O O O O O O O O O O O O O O O O Hf O O Hf Hf O Hf O O O O Hf Hf Hf O Hf Hf Hf Hf O O O O O O Hf O O O O Hf Hf O O Hf O Sn O Te O Sn O O Te O O Te O O O O O O Te Sn O O O Sn", "tags": "010000111110011101010010010000100010011011011011111011111011000100110000112111222221222122211122112221212111111212222112121212211211222112112121111111111111111111111111", "positions_angstrom": [[1.488, 1.186, 7.068], [6.944, 2.214, 12.177], [5.208, 3.607, 6.412], [2.001, 6.512, 8.633], [0.108, 1.765, 7.763], [2.524, 10.424, 6.842], [0.338, 3.843, 11.187], [8.102, 1.067, 12.039], [3.629, 1.486, 9.967], [3.961, 0.577, 12.388], [3.962, 10.155, 16.119], [10.142, 4.735, 8.062], [2.964, 9.984, 8.361], [9.699, 8.866, 10.453], [4.743, 9.626, 10.327], [8.373, 0.314, 13.401], [0.076, 7.246, 5.269], [8.805, 8.207, 12.799], [6.92, 10.474, 6.281], [5.986, 9.296, 12.631], [5.449, 0.636, 6.615], [6.545, 5.991, 6.554], [4.152, 4.73, 11.658], [3.738, 6.014, 6.277], [5.057, 3.62, 8.029], [6.623, 3.81, 10.053], [7.717, 6.801, 5.798], [5.443, 2.107, 5.935], [2.614, 6.814, 5.444], [1.752, 9.341, 5.91], [2.304, 7.151, 10.075], [5.653, 4.68, 9.092], [9.348, 0.839, 7.253], [1.266, 7.563, 7.637], [7.262, 8.038, 10.775], [9.539, 5.99, 7.242], [3.376, 6.123, 7.862], [3.497, 8.427, 12.206], [9.524, 4.77, 10.897], [9.103, 8.836, 6.383], [4.561, 9.611, 11.94], [0.298, 1.791, 9.364], [10.342, 3.314, 7.282], [9.482, 1.759, 11.614], [6.857, 3.743, 11.651], [9.23, 7.217, 6.198], [3.191, 1.721, 11.504], [7.117, 8.097, 12.425], [4.485, 5.169, 10.123], [9.16, 4.5, 9.337], [0.325, 2.228, 10.926], [4.172, 0.146, 9.24], [2.477, 7.289, 11.69], [8.297, 4.435, 11.904], [9.82, 6.322, 11.11], [1.016, 7.808, 12.216], [9.991, 7.813, 11.671], [7.96, 9.428, 8.478], [1.591, 1.534, 11.653], [7.696, 0.12, 10.784], [6.523, 4.466, 5.986], [3.907, 4.44, 5.849], [3.986, 0.092, 6.095], [8.139, 9.246, 10.063], [1.427, 7.761, 6.02], [8.323, 10.082, 7.051], [5.608, 4.499, 12.385], [3.112, 5.857, 12.216], [5.176, 6.732, 6.087], [1.083, 5.178, 8.673], [6.45, 5.825, 8.204], [5.37, 0.556, 8.234], [8.99, 4.113, 19.052], [1.761, 8.083, 17.107], [7.305, 3.906, 22.716], [7.234, 8.84, 15.024], [9.067, 9.417, 18.536], [8.948, 0.153, 20.84], [7.306, 7.687, 24.094], [0.31, 6.44, 22.513], [3.805, 3.912, 22.725], [5.556, 5.023, 22.999], [3.804, 7.69, 24.1], [7.433, 0.057, 18.705], [5.556, -0.221, 23.007], [0.305, 3.911, 22.725], [9.055, 1.141, 24.487], [5.535, 5.235, 20.873], [2.054, 1.146, 24.494], [3.805, 2.442, 24.118], [5.556, 1.143, 24.485], [0.41, 6.573, 20.442], [7.17, 1.214, 20.403], [2.054, 5.267, 20.818], [2.056, 8.838, 24.531], [2.055, 3.591, 24.538], [0.166, 3.366, 15.454], [5.385, 2.508, 20.663], [9.052, 3.586, 24.536], [0.308, 9.165, 22.715], [3.798, 1.193, 22.532], [5.764, 8.098, 17.257], [2.054, 6.396, 24.478], [2.088, 7.752, 20.522], [7.304, 1.188, 22.53], [3.863, 5.356, 18.938], [9.026, 5.584, 20.788], [0.286, 5.309, 18.905], [9.348, 0.724, 15.964], [3.907, 1.315, 17.12], [2.168, 4.613, 17.028], [3.793, 6.441, 22.514], [8.989, 9.604, 14.862], [0.307, 7.688, 24.099], [5.557, 8.834, 24.526], [2.055, -0.216, 23.012], [7.305, 9.161, 22.708], [2.219, -0.119, 20.881], [5.572, -0.083, 20.88], [3.804, 9.165, 22.715], [3.78, 1.264, 20.262], [0.305, 2.441, 24.119], [5.554, 3.886, 19.203], [9.056, 6.391, 24.467], [2.124, 4.143, 19.003], [9.055, 5.022, 22.999], [2.055, 5.028, 23.003], [3.792, 6.711, 20.392], [0.275, 2.798, 18.483], [5.558, 3.588, 24.537], [6.98, 5.506, 15.93], [1.989, 2.613, 20.544], [5.554, 6.394, 24.465], [0.307, 1.193, 22.532], [7.305, 2.439, 24.115], [7.212, 5.258, 18.87], [3.698, 8.495, 18.766], [9.054, 8.832, 24.524], [9.475, 2.922, 20.708], [7.166, 6.52, 20.408], [9.057, -0.222, 23.008], [-0.049, 8.284, 19.494], [7.304, 6.435, 22.511], [1.795, 9.337, 19.158], [5.488, 7.758, 20.425], [5.842, 9.2, 19.001], [0.238, 0.043, 18.185], [7.166, 3.652, 15.898], [9.19, 8.508, 16.816], [0.302, 1.71, 16.773], [8.6, 3.657, 17.069], [2.654, 0.576, 18.53], [0.29, 1.59, 20.424], [5.677, 3.169, 16.999], [7.724, 8.124, 19.425], [1.848, 4.171, 15.25], [7.386, 2.822, 19.257], [1.254, 5.981, 14.877], [6.591, 6.849, 13.274], [2.209, 1.953, 16.22], [4.25, 7.051, 15.264], [5.062, 0.579, 18.627], [0.287, 7.184, 16.168], [6.217, 7.211, 15.238], [3.471, 3.268, 11.867], [0.201, 8.435, 14.795], [3.762, 2.837, 18.725], [3.791, 8.294, 16.705]]}, "run_times": ["melt and quench of 2 cells with the learned potential PET-MAD, 64 runs (168 atoms): 2,907 to 5,144 s each on 4 vCPUs (AMD EPYC).", "r²SCAN relaxation, 128 runs (168 atoms): 144 to 926 s each on 16 vCPUs (AMD EPYC, Intel Xeon).", "HSE06 single point, 4 runs (168 atoms): 432 to 620 s each on 16 vCPUs (AMD EPYC)."]}